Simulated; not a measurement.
{"formula": "SrSbAsO6", "space_group": "P312", "property": "large polarons", "method": {"name": "r²SCAN, by Fröhlich's model and Feynman's solution of it, from the band masses, the Born charges and the vibrations at Γ", "program": "dft", "known_error": "In our tests on six simple semiconductors and halides, the electrons' coupling lay within 20% of the value that follows from measurements in five (listed by Devreese, arXiv:cond-mat/0004497) and was half of it in CuCl (whose measured phonon we took from memory), and holes, edges of d or f bands and compounds of Pb, Bi or Po weren't tested."}, "notes": ["Spin–orbit coupling is left out. Where an edge is made of the levels of Sb or As, other than s levels, it can change that carrier's mass severalfold, and the other values change with the mass.", "Masses are in electron masses, at the polar phonons' energy from each band edge, and α is the Fröhlich coupling. The model leaves out short-range forces, which can trap a carrier whatever its α.", "Here k is in the reciprocal vectors of the cell that is given.", "The remaining notes are on the crystal's structure and ground state.", "The gap in r²SCAN is typically 20 to 30% too narrow, by our tests."], "caution": "Some of these results are doubtful; see the notes after them.", "structure": {"cell": {"a": 5.088, "c": 5.422}, "sites": [["Sr", "1a", 0, 0, 0], ["Sb", "1d", "1/3", "2/3", 0.5], ["As", "1f", "2/3", "1/3", 0.5], ["O", "6l", 0.3896, 0.0204, 0.3031]], "relaxed_in": "r²SCAN", "starting_structure": "a calculated one from the Alexandria database"}, "values": {"electron_frohlich_coupling": 2.06, "electron_polaron_binding_meV": 128, "electron_polaron_mass_m_e": 0.65, "hole_frohlich_coupling": null, "hole_polaron_binding_meV": null, "hole_polaron_mass_m_e": null, "mean_longitudinal_polar_phonon_meV": 61}, "ground_state": {"method": "r²SCAN", "program": "dft", "energy_above_hull_meV_per_atom": 17, "magnetic_order": "none"}, "notes_on_the_results": {"notes": ["ε∞ is 3.26 and ε₀ is 9.30, and 1/ε∞ − 1/ε₀, as a mean over directions, is 0.198. The longitudinal polar modes that screen most lie between 22 and 90 meV. One mean stands for them only roughly.", "Electrons, at Γ: the conductivity mass is 0.44, and α uses ⟨√m⟩² = 0.44. Summed over the polar modes, α is 2.06, and with a mean phonon of 60 meV the length √(ħ/2mω) is 12.0 Å. The polaron is bound by 128 meV, and its mass is 0.65.", "Holes, at a point near k = (0.34, 0.31, 0.23): the conductivity mass is 5.0, and α uses ⟨√m⟩² = 5.4. Summed over the polar modes, α is 7.11, and with a mean phonon of 61 meV the length √(ħ/2mω) is 3.4 Å. The polaron is bound by 508 meV, and its mass is 140. With the band's anisotropy, the coupling is taken to add to the polaron's mass as α = 7.83 would in a round band. By direction and band, the masses run from about 3.1 to 9.3 or more, so one mass stands for them only roughly. The polaron's binding and mass are unsure, since so strongly coupled a carrier may well trap itself and hop, which a large polaron's model doesn't describe. None of these numbers for the holes counts as a value, since in r²SCAN another valley at a point near k = (0.26, 0, 0), or a flat stretch of the band, lies within 0.05 eV of their edge, and the model leaves that out."]}, "run_times": {"this_property": ["r²SCAN DFPT Γ-point phonons, permittivity and Born charges with their ground state (9 atoms, 81 k-points, further k-points of its own for the field's response): 10 s on 16 vCPUs (AMD EPYC).", "r²SCAN single point with band energies, 6 runs (9 atoms, 81 k-points): from 10 s (bands at 1 k-point) to 26 s (bands at 197 k-points) on 4 vCPUs (Intel Xeon), summing to 90 s.", "Together these used 8.7 vCPU-minutes."]}}